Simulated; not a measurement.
{"formula": "In2AsP", "space_group": "P-4m2", "property": "point defect", "of": {"defect": "P on In's site"}, "method": {"name": "r²SCAN+rVV10 supercell at one k-point, searched from several starting structures in PBEsol, corrected for its size, and set against HSE06's band edges", "program": "VASP 6.6.1, with our DFT code for the band edges and the permittivity, and pydefect 0.10.1 for the correction", "known_error": "This sort of defect wasn't checked systematically, but donors' levels deeper than 0.1 eV were 0.4 eV from measured ones on average, and anion vacancies' 0.6 eV; formation energies were 0.5 eV off for Schottky and Frenkel pairs, nearly all in halides, and a like calculation of neutral oxygen vacancies was 0.8 eV off."}, "notes": ["Charges from +2 to −2 were calculated, in a supercell of 48 atoms whose images lie 11.2 Å apart. There, at one mean-value k-point, away from Γ, VASP relaxed 18 defect structures with PBEsol, and then, with r²SCAN+rVV10, the best at each charge that the defect held. A relaxation stops, often at its first step in the second functional, once it is predicted to gain under 4 meV more in the first or 8 meV in the second, and that gain is counted. One that runs out of steps may have up to 50 meV left. The size correction (after Kumagai and Oba) uses a static permittivity of 13.9 to 14.0 by axis."], "caution": "Some of these results are doubtful; see the notes after them.", "values": {"host_band_gap_eV": 0.88, "stable_charges": [2, 1, 0], "transition_levels": [{"charges": "+2/+1", "above_valence_band_eV": 0.63, "below_conduction_band_eV": 0.25}, {"charges": "+1/0", "above_valence_band_eV": 0.81, "below_conduction_band_eV": 0.07}], "formation_energy_with_fermi_level_at_valence_band_top_eV": {"+2": 0.53, "+1": 1.17, "0": 1.98, "-1": 3.46}, "formation_energy_with_fermi_level_in_mid_gap_eV": 1.42, "growth_for_these_energies": {"favours_the_defect": "most", "chemical_potentials_from_elements_at_0_K_eV": {"P": 0.0, "In": -0.7}, "in_equilibrium_with": ["elemental P", "solid InAs from the Materials Project"]}, "opposite_growth": {"chemical_potentials_from_elements_at_0_K_eV": {"P": -0.7, "In": 0.0}, "in_equilibrium_with": ["elemental In", "solid InAs from the Materials Project"], "adds_to_formation_energy_eV": 1.41}, "unpaired_electrons": {"+2": 0, "+1": 1, "0": 0}, "capture_of_a_carrier": {"charge_before": 1, "captures": "hole", "zero_phonon_line_eV": 0.63, "relaxation_energy_eV": 0.2, "mean_phonon_energy_meV": 23, "huang_rhys_factor": 8.6, "classical_barrier_to_nonradiative_capture_eV": 0.24, "emission_peak_if_radiative_eV": 0.43, "emission_width_at_300_K_eV": 0.25}}, "structure": {"cell": {"a": 4.231, "c": 5.98}, "sites": [["In", "2g", 0, 0.5, 0.2578], ["As", "1a", 0, 0, 0], ["P", "1c", 0.5, 0.5, 0.5]], "relaxed_in": "r²SCAN+rVV10", "starting_structure": "a calculated one from the Materials Project"}, "ground_state": {"method": "r²SCAN+rVV10", "program": "our DFT code", "energy_above_hull_meV_per_atom": 5, "magnetic_order": "none"}, "notes_on_the_results": {"notes": ["Aligned by the mean electrostatic potential, HSE06's valence-band top lies 0.18 eV below r²SCAN+rVV10's, and its conduction-band bottom 0.14 eV above r²SCAN+rVV10's, whose gap is 0.56 eV with the supercell's settings. Unless it is said below, a deep level stays put while those edges move, so its depth changes by that edge's shift.", "At a charge of +2, it has 2 P at 2.25 Å and 2 As at 2.38 Å, where In had 2 P at 2.56 Å and 2 As at 2.62 Å. At a charge of +1, with one unpaired electron and 62% of the atoms' spin on two As and two P, it has 2 P at 2.30 Å and 2 As at 2.46 Å, where In had 2 P at 2.56 Å and 2 As at 2.62 Å. At a charge of 0, it has 2 P at 2.25 Å and 1 As at 2.39 Å, where In had 2 P at 2.56 Å and 2 As at 2.62 Å (of which 1 As is now 3.61 Å away), and lies 1.3 Å off the site.", "These energies put the crystal 5 meV per atom above its competing phases of other formulas, which is within the functional's error, so it is taken as level with them, which narrows the chemical potentials' range or fixes them.", "At a charge of +1 the defect can capture a hole from the valence-band top, which frees 0.63 eV. The atoms then move, by 2.4 amu^½ Å in mass-weighted distance, and give 0.20 eV to phonons, so the emission peaks at 0.43 eV. Of that relaxation, 0.04 eV is the correction for the cell's size, mostly for the ions' polarisation beyond it. The motion and its forces are only those within the cell. By the forces that set off that motion, the phonons' mean energy is 23 meV, and so the Huang–Rhys factor is 8.6. That makes the band 0.16 eV wide at half its height in the cold, and 0.25 eV at 300 K. The two states' parabolas cross 0.24 eV up, which is the classical barrier to capture without light. Any error in HSE06's gap passes into these energies. Stiff modes rule the phonons' mean energy, so the Huang–Rhys factor is a lower bound. In our tests in GaN, this method's emission peaks were 0.15 to 0.9 eV too low.", "These further numbers aren't settled. At a charge of +1 the search for a trapped electron found one that is bound by 0.31 eV, but only 22% of it lies on its leading atom. The distortion that traps the electron costs 0.24 eV, so that its light would peak at 0.34 eV.", "With the Fermi level at the valence-band top, the formation energy is 5.28 eV at a charge of −2. By these runs that charge is never stable, and in a larger cell the defect may not keep it.", "The charge +1 is stable by only 0.09 eV, which is within this method's error, so it may not be stable at all. Only the nearest neighbours are listed, so longer bonds may be left out.", "Another form of this crystal is 3 meV per atom lower, so this one may be unstable to a distortion that this supercell can't hold.", "The remaining notes are on the crystal's structure and ground state.", "At its size, the gap in r²SCAN+rVV10 is typically 20 to 40% too narrow, by our tests, and can be under half the real one."]}, "run_times": {"this_property": ["Our DFT code, r²SCAN single point, 2 runs (4 atoms): 4 s (96 k-points) and 6 s (392 k-points) on 4 vCPUs (AMD EPYC).", "Our DFT code, r²SCAN single point with band energies, 3 runs (4 atoms): from 6 s (216 k-points, bands at 3 k-points) to 10 s (216 k-points, bands at 123 k-points) on 4 vCPUs (AMD EPYC), summing to 22 s.", "Our DFT code, HSE06 single point (4 atoms, 245 k-points): 21 s on 16 vCPUs (AMD EPYC).", "Our DFT code, r²SCAN DFPT Γ-point phonons, permittivity and Born charges with their ground state (4 atoms, 392 k-points, further k-points of its own for the field's response): 32 s on 16 vCPUs (AMD EPYC).", "pydefect, finite-size charge corrections, 25 runs: 2 to 4 s each on 4 vCPUs (AMD EPYC), summing to 56 s.", "Its runs, timed or not, include those on the perfect crystal, and any on an element, but not those behind its hull of competing phases."]}}